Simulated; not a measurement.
{"formula": "Ba3Yb2O5Cl2", "space_group": "I4/mmm", "property": "band gap", "method": {"name": "HSE06, without phonons or spin–orbit coupling", "program": "dft", "known_error": "We have no test on such magnets, and in our tests on 44 magnetic insulators of 3d metals HSE06 missed the measured gap by 0.7 eV on average."}, "notes": ["Whether the gap is direct is judged in the zone of the magnetic cell, which is twice as large as the crystal's primitive cell and folds its bands.", "Spin–orbit coupling, which is left out, splits a partly filled f shell, and may change this gap markedly.", "The remaining notes are on the crystal's structure and ground state.", "r²SCAN binds trivalent Yb too weakly, by about 0.6 eV for each Yb atom beyond its usual error, and divalent YbCl₂ by 0.4, in our tests against measurement. It also puts Yb's filled 4f levels too high, which narrows the gap of a compound of divalent Yb or closes it.", "r²SCAN can choose the wrong magnetic order, or give one to a crystal that really has none."], "caution": "The crystal's structure or ground state is in some doubt; see the notes after the results.", "values": {"band_gap_eV": 4.91, "gap_type": "indirect, but nearly direct", "least_direct_gap_eV": 4.94, "band_gap_with_spin_orbit_eV": null}, "structure": {"cell": {"a": 4.361, "c": 24.844}, "sites": [["Ba", "2a", 0, 0, 0], ["Ba", "4e", 0, 0, 0.1611], ["Yb", "4e", 0, 0, 0.4158], ["O", "2b", 0, 0, 0.5], ["O", "8g", 0, 0.5, 0.0949], ["Cl", "4e", 0, 0, 0.2954]], "relaxed_in": "r²SCAN", "starting_structure": "a calculated one from the Open Quantum Materials Database"}, "ground_state": {"method": "r²SCAN", "program": "dft", "energy_above_hull_meV_per_atom": 0, "band_gap_eV": 0.85, "band_gap_with_spin_orbit_eV": 0.64, "magnetic_order": "antiferromagnetic", "kind_of_order_is_decided_in_this_method": false}, "notes_on_the_results": {"notes": ["HSE06 with spin–orbit coupling isn't set up here for magnets. The change that the coupling makes in r²SCAN would leave a gap of 4.70 eV, but what it does to this partly filled shell there needn't hold in HSE06.", "The remaining notes are on the crystal's structure and ground state.", "The magnetic order is undecided, since the lowest states are too close to rank with confidence.", "The gap depends on the order: in r²SCAN and on the same k-points, another state, with a net moment of 2.0 μB per formula unit, has a gap that is 0.27 eV narrower.", "In its magnetic order, a distortion strains the crystal by up to 0.2%, which is averaged out in the structure that is given."]}, "run_times": {"this_property": ["HSE06 single point with band energies (24 atoms, 36 k-points, bands at 4 k-points, spin-polarised): 8.0 min on 32 vCPUs (AMD EPYC)."]}}